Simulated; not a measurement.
{"formula": "Cu2V2O7", "space_group": "C2/c", "property": "pair of antisites", "of": {"defect": "Cu and V on each other's sites", "charge": 0}, "method": {"name": "r²SCAN supercell, relaxed in a fixed cell", "program": "dft", "known_error": "It wasn't checked against measurement; in seven tests a larger cell changed it by up to 0.34 eV, and may change it by more where the two atoms aren't neighbours or leave their sites."}, "notes": ["Two nearby atoms of unlike elements, from among Cu and V, were exchanged in an antiferromagnetic supercell of 88 atoms that repeats every 10.4 Å, and all atoms were relaxed in the fixed cell.", "Only the neutral defect was calculated, though in a crystal with a gap a charged one may cost less.", "The remaining notes are on the crystal's structure and ground state.", "r²SCAN can choose the wrong magnetic order, or give one to a crystal that really has none."], "caution": "The crystal's structure or ground state is in some doubt; see the notes after the results.", "values": {"energy_to_exchange_two_nearby_atoms_eV": 2.78}, "structure": {"cell": {"a": 7.75, "b": 7.951, "c": 10.087, "beta": 109.85}, "sites": [["Cu", "8f", 0.1888, 0.0714, 0.4856], ["V", "8f", 0.2211, 0.2799, 0.7861], ["O", "4e", 0, 0.6304, 0.25], ["O", "8f", 0.1236, 0.0899, 0.1026], ["O", "8f", 0.2261, 0.0955, 0.8633], ["O", "8f", 0.2396, 0.2511, 0.3731]], "relaxed_in": "r²SCAN", "starting_structure": "a measured one from the Crystallography Open Database"}, "ground_state": {"method": "r²SCAN", "program": "dft", "energy_above_hull_meV_per_atom": 0, "magnetic_order": "antiferromagnetic"}, "notes_on_the_results": {"notes": ["The cheapest pair is Cu–V (3.50 Å), whose exchange takes 2.78 eV.", "The mean distance to the atoms that were nearest to each site goes from 1.93 to 1.88 Å with V on Cu's site (4 O, which end at 1.62 to 2.00 Å) and from 1.72 to 1.89 Å with Cu on V's site (4 O, which end at 1.78 to 2.12 Å). The only distance that shortens by 0.4 Å or more, to under 3.6 Å, is O–O, from 3.76 to 3.23 Å.", "The exchanged atoms' moments: V +0.6 μB, against +0.0 on its own site; Cu +0.7 μB, against +0.7 on its own site. Each is counted in a sphere whose size follows the atom's shortest bond, so part of a change can come from that. It has a net moment of 1.97 μB. The crystal's gap in r²SCAN is 1.36 eV, and the swap leaves 1.0 electrons in it, about 0.4 eV above the valence band, and 1.0 electrons in it, about 0.9 eV above the valence band, and 1.0 empty states in it, about 1.0 eV above the valence band. Further empty levels lie down to about 0.2 eV under the conduction band, and further filled levels lie up to about 0.3 eV above the valence band.", "A learned potential (PET-OMat) finds the crystal itself ready to distort, which may be its own error, so DFT started from the undistorted crystal. Other minima weren't looked for, and one may be lower. Also relaxed: Cu–V (3.39 Å), 0.51 eV higher; Cu–V (3.17 Å), 0.58 eV higher; Cu–V (3.27 Å), 1.05 eV higher.", "The remaining notes are on the crystal's structure and ground state.", "Without a U, the gap in r²SCAN of a compound with moments on an open d shell can be several times too narrow."]}, "run_times": {"this_property": ["The learned potential PET-OMat, relaxations of a supercell with an antisite pair (88 atoms, 4 defect positions): 2.4 min on 16 vCPUs (AMD EPYC).", "r²SCAN relaxation in a fixed cell, 7 runs (88 atoms, 9 k-points, spin-polarised): from 10 min (4 steps) to 60 min (23 steps) on 16 vCPUs, summing to 3.5 h.", "r²SCAN single point, 17 runs (spin-polarised): from 36 s (22 atoms, 72 k-points) to 13 min (88 atoms, 18 k-points) on 16 vCPUs, summing to 86 min.", "r²SCAN single point (22 atoms, 36 k-points, spin-polarised): 44 s on 4 vCPUs (AMD EPYC).", "Together these used 79 vCPU-hours.", "Its runs, timed or not, include those on the perfect crystal."]}}